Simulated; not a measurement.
{"formula": "Mg6Ag2Ga", "space_group": "Immm", "property": "plasma frequency and Fermi velocity", "method": {"name": "r²SCAN", "program": "The DFT code and BoltzTraP2 26.3.1", "known_error": "In our tests on 28 metals, its plasma frequencies missed the measured ones by 13% in the median and were mostly too high, most of all in the magnets Fe and FeSn, at 1.7 and 2.6 times the measured."}, "notes": ["BoltzTraP2 interpolated the bands from 4913 irreducible k-points. The sums over the Fermi surface are at 300 K, without spin–orbit coupling. The plasma frequency is Drude's, unscreened. All electrons are taken to have one mean free path λ, which isn't calculated. Correlations that make electrons heavier are left out."], "structure": {"cell": {"a": 8.404, "b": 8.987, "c": 9.755}, "sites": [["Mg", "8l", 0, 0.2111, 0.1634], ["Mg", "8m", 0.3103, 0, 0.2512], ["Mg", "8n", 0.3152, 0.2855, 0], ["Ag", "4e", 0.1705, 0, 0], ["Ag", "4i", 0, 0, 0.3591], ["Ga", "2b", 0, 0.5, 0.5], ["Ga", "2d", 0.5, 0, 0.5]], "relaxed_in": "r²SCAN", "starting_structure": "a calculated one from the Alexandria database"}, "values": {"plasma_frequency_eV": 5.03, "rms_fermi_velocity_1e5_m_per_s": 7.83, "resistivity_times_mean_free_path_1e-16_ohm_m2": 16.2, "lowest_plasma_frequency_eV": 4.59, "highest_plasma_frequency_eV": 5.49, "resistivity_times_mean_free_path_along_best_axis_1e-16_ohm_m2": 13.4, "resistivity_times_mean_free_path_along_worst_axis_1e-16_ohm_m2": 19.6}, "ground_state": {"method": "r²SCAN", "program": "dft", "energy_above_hull_meV_per_atom": 55, "magnetic_order": "none"}, "notes_on_the_results": {"notes": ["The plasma frequency is 5.49 eV along c, 4.96 along b and 4.59 along a, with a root mean square of 5.03. On their own k-mesh, these sums have 0.32 states per eV and atom at the Fermi level.", "The resistivity times λ is 13.4 × 10⁻¹⁶ Ω m² along c, 16.9 along b and 19.6 along a, with a harmonic mean of 16.2."]}, "run_times": {"this_property": ["r²SCAN single point with band energies, 16 runs (18 atoms, 5×5×5 k-mesh): from 15 s (bands at 46 k-points) to 1.7 min (bands at 983 k-points) on 16 vCPUs (Intel Xeon), summing to 15 min.", "BoltzTraP2, band interpolation and Boltzmann transport, 5 runs (18 atoms, 8 bands): from 7 s (46 irreducible k-points) to 26 s (1,728 irreducible k-points) on 4 vCPUs (AMD EPYC), summing to 60 s.", "BoltzTraP2, band interpolation and Boltzmann transport (18 atoms, 8 bands, 4,913 irreducible k-points): 86 s on 32 vCPUs (AMD EPYC).", "Together these used 5.0 vCPU-hours."]}}